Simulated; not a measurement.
{"material": "InP/ZnS₀.₁₈₇₅Te₀.₈₁₂₅ on InP(110)", "family": "junctions between semiconductors of different families", "design": {"substrate": "InP", "face": "110", "first": "InP", "second": "ZnS0.1875Te0.8125"}, "junction": "InP/ZnS₀.₁₈₇₅Te₀.₈₁₂₅ on InP(110)", "substrate": "InP", "face": "110", "method": "VASP. Each layer is strained to the substrate's lattice and relaxed in r²SCAN+rVV10. Its band edges are HSE06's, plus the shift that spin–orbit coupling gives the valence edge in r²SCAN. A superlattice of the two, relaxed in r²SCAN, lines them up. An alloy's conduction edge is the centre of its lowest unfolded valley. Its valence edge comes from the centre of its cell's three top levels, split again by the standard three-band formula, with its parents' calculated splitting under this strain and the cell's own strength of spin–orbit coupling.", "check_against_measurements": {"summary": "Against 14 measured junctions between families, the barrier for holes missed by 0.38 eV on average and by up to 0.75. Ten have germanium or its tin alloy as one side, six of them from one laboratory, and all ten steps came out too large in size. Only two join a III–V to a II–VI, and both came out about 0.2 eV too small. The other two, with silicon and copper chloride, came out 0.6 eV too small, and silicon-rich layers were left out of these rules after that was seen. Ten were measured on (001), where the offset depends on the interface's make-up, and all were calculated on (110). Barriers for electrons missed by 0.34 on average, their changes were no better than predicting none, and the gaps weren't scored.", "properties": {"barrier for holes": {"bar": "missed, with values 0.38 eV off on average against a bar of 0.34, though its error in a change is 0.17 where predicting no change has 0.49", "least_change_taken_as_resolved": "0.65 eV"}}, "failed": {"barrier for electrons": "an error in a change of 0.34 eV, against a bar of 0.17 and 0.33 for predicting no change"}}, "limits": "The atoms are at rest and the interfaces abrupt. Each layer is taken as coherent and uniform, whether or not it could be grown so. This method's gaps are mostly too small, by up to about 0.3 eV in cubic III–V compounds, 0.5 in cubic II–VI ones and 0.9 in ZnO, so it can close a narrow gap that is really open. Real interfaces between families mix and dope each other, which is left out. Against the centre of the top levels in cells of 256 atoms, in r²SCAN without spin–orbit coupling, an alloy's valence edge was mostly within 0.04 eV, but up to 0.12 too low in alloys of very unlike anions, whose highest, partly localised level lay up to 0.18 above it. The small cell also mixes the valleys, so the conduction edge can lie 0.3 eV above the cell's lowest level, and is then uncertain by about 0.1.", "definition": "A barrier is the step in energy that a carrier meets in passing from the first layer into the second, as the mean of the superlattice's two interfaces. For electrons it is the second layer's conduction edge less the first's, and for holes the first layer's valence edge less the second's.", "barriers_eV": {"HSE06": {"electrons": 0.796, "holes": -0.103}, "HSE06 with spin–orbit coupling": {"electrons": 0.796, "holes": -0.299}}, "alignment_as_calculated": "of type II, with electrons in the first layer and holes in the second, whose edges lie 1.08 eV apart, though its smaller barrier is near enough to zero for the method's error to change the type", "first_layer": {"material": "InP", "cell": "four atoms", "unstrained_a_by_Vegards_law_A": 5.885, "mean_strain_in_plane_percent": 0.0, "strain_along_growth_axis_percent": -0.0, "mean_tensile_stress_in_plane_GPa": -0.0, "mean_bond_lengths_A": {"In–P": 2.548}, "band_gap_eV": {"HSE06": 1.411, "HSE06 with spin–orbit coupling": 1.384}, "HSE06_valleys_above_conduction_edge_eV": {"Γ": [0.0], "L": [0.81, 0.81, 0.81, 0.81], "X": [0.97, 0.97, 0.97], "Δ": [1.04, 1.04, 1.04]}, "r2SCAN_splitting_of_top_two_valence_bands_eV": 0.0, "structure_before_relaxing": {"cell_A": [[4.161, 0.0, 0.0], [0.0, 5.885, 0.0], [0.0, 0.0, 4.161]], "symbols": ["In", "P", "In", "P"], "positions_A": [[0.0, 0.0, 1.04], [0.0, 1.471, 3.121], [2.081, 2.942, 3.121], [2.081, 4.414, 1.04]]}, "structure_after_relaxing": {"cell_A": [[4.161, 0.0, 0.0], [0.0, 5.885, 0.0], [0.0, 0.0, 4.161]], "symbols": ["In", "P", "In", "P"], "positions_A": [[0.0, 0.0, 1.04], [0.0, 1.471, 3.121], [2.081, 2.942, 3.121], [2.081, 4.414, 1.04]]}}, "second_layer": {"material": "ZnS0.1875Te0.8125", "cell": "one special quasirandom structure of 32 atoms", "unstrained_a_by_Vegards_law_A": 5.953, "mean_strain_in_plane_percent": -1.14, "strain_along_growth_axis_percent": 0.87, "mean_tensile_stress_in_plane_GPa": -1.2, "mean_bond_lengths_A": {"Zn–S": 2.374, "Zn–Te": 2.615}, "band_gap_eV": {"HSE06": 2.104, "HSE06 with spin–orbit coupling": 1.881}, "HSE06_valleys_above_conduction_edge_eV": {"Γ": [0.0], "L": [0.74, 0.74, 0.57, 0.57], "X": [0.9, 0.91, 0.69], "Δ": [0.9, 0.9, 0.74]}, "splitting_of_top_two_valence_bands_from_its_parents_under_this_strain_eV": 0.079, "small_cells_own_highest_level_above_the_valence_edge_eV": 0.02, "structure_before_relaxing": {"cell_A": [[8.323, 0.0, 0.0], [0.0, 11.77, 0.0], [0.0, 0.0, 8.477]], "symbols": ["Zn", "S", "Zn", "S", "Zn", "Te", "Zn", "Te", "Zn", "S", "Zn", "Te", "Zn", "Te", "Zn", "Te", "Zn", "Te", "Zn", "Te", "Zn", "Te", "Zn", "Te", "Zn", "Te", "Zn", "Te", "Zn", "Te", "Zn", "Te"], "positions_A": [[0.0, 0.0, 1.06], [0.0, 1.471, 3.179], [2.081, 2.942, 3.179], [2.081, 4.414, 1.06], [0.0, 0.0, 5.298], [0.0, 1.471, 7.417], [2.081, 2.942, 7.417], [2.081, 4.414, 5.298], [0.0, 5.885, 1.06], [0.0, 7.356, 3.179], [2.081, 8.828, 3.179], [2.081, 10.299, 1.06], [0.0, 5.885, 5.298], [0.0, 7.356, 7.417], [2.081, 8.828, 7.417], [2.081, 10.299, 5.298], [4.161, 0.0, 1.06], [4.161, 1.471, 3.179], [6.242, 2.942, 3.179], [6.242, 4.414, 1.06], [4.161, 0.0, 5.298], [4.161, 1.471, 7.417], [6.242, 2.942, 7.417], [6.242, 4.414, 5.298], [4.161, 5.885, 1.06], [4.161, 7.356, 3.179], [6.242, 8.828, 3.179], [6.242, 10.299, 1.06], [4.161, 5.885, 5.298], [4.161, 7.356, 7.417], [6.242, 8.828, 7.417], [6.242, 10.299, 5.298]]}, "structure_after_relaxing": {"cell_A": [[8.323, 0.0, 0.0], [0.0, 11.77, 0.0], [0.0, 0.0, 8.492]], "symbols": ["Zn", "S", "Zn", "S", "Zn", "Te", "Zn", "Te", "Zn", "S", "Zn", "Te", "Zn", "Te", "Zn", "Te", "Zn", "Te", "Zn", "Te", "Zn", "Te", "Zn", "Te", "Zn", "Te", "Zn", "Te", "Zn", "Te", "Zn", "Te"], "positions_A": [[0.01, 0.159, 1.225], [0.041, 1.518, 3.155], [1.935, 2.968, 3.037], [2.01, 4.41, 1.129], [0.025, 0.179, 5.13], [0.034, 1.486, 7.447], [2.042, 3.13, 7.615], [2.025, 4.384, 5.272], [0.138, 5.884, 1.213], [0.029, 7.299, 3.145], [1.926, 8.694, 3.179], [2.029, 10.288, 1.114], [0.019, 6.026, 5.13], [0.018, 7.278, 7.45], [2.048, 8.867, 7.432], [2.023, 10.282, 5.251], [4.169, -0.025, 1.084], [4.133, 1.516, 3.161], [6.403, 2.815, 3.172], [6.278, 4.414, 1.118], [4.136, 0.01, 5.284], [4.129, 1.513, 7.454], [6.273, 3.0, 7.436], [6.298, 4.406, 5.247], [3.984, 5.717, 1.098], [4.143, 7.312, 3.154], [6.409, 8.662, 3.164], [6.307, 10.289, 1.119], [4.147, 5.856, 5.289], [4.141, 7.302, 7.468], [6.274, 8.846, 7.447], [6.293, 10.292, 5.251]]}}, "superlattice_before_relaxing": {"cell_A": [[8.323, 0.0, 0.0], [0.0, 11.77, 0.0], [0.0, 0.0, 33.629]], "symbols": ["In", "P", "In", "P", "In", "P", "In", "P", "In", "P", "In", "P", "In", "P", "In", "P", "In", "P", "In", "P", "In", "P", "In", "P", "In", "P", "In", "P", "In", "P", "In", "P", "In", "P", "In", "P", "In", "P", "In", "P", "In", "P", "In", "P", "In", "P", "In", "P", "In", "P", "In", "P", "In", "P", "In", "P", "In", "P", "In", "P", "In", "P", "In", "P", "Zn", "S", "Zn", "S", "Zn", "Te", "Zn", "Te", "Zn", "S", "Zn", "Te", "Zn", "Te", "Zn", "Te", "Zn", "Te", "Zn", "Te", "Zn", "Te", "Zn", "Te", "Zn", "Te", "Zn", "Te", "Zn", "Te", "Zn", "Te", "Zn", "S", "Zn", "S", "Zn", "Te", "Zn", "Te", "Zn", "S", "Zn", "Te", "Zn", "Te", "Zn", "Te", "Zn", "Te", "Zn", "Te", "Zn", "Te", "Zn", "Te", "Zn", "Te", "Zn", "Te", "Zn", "Te", "Zn", "Te"], "positions_A": [[0.0, 0.0, 1.04], [0.0, 1.471, 3.121], [2.081, 2.942, 3.121], [2.081, 4.414, 1.04], [0.0, 0.0, 5.202], [0.0, 1.471, 7.282], [2.081, 2.942, 7.282], [2.081, 4.414, 5.202], [0.0, 0.0, 9.363], [0.0, 1.471, 11.444], [2.081, 2.942, 11.444], [2.081, 4.414, 9.363], [0.0, 0.0, 13.524], [0.0, 1.471, 15.605], [2.081, 2.942, 15.605], [2.081, 4.414, 13.524], [0.0, 5.885, 1.04], [0.0, 7.356, 3.121], [2.081, 8.828, 3.121], [2.081, 10.299, 1.04], [0.0, 5.885, 5.202], [0.0, 7.356, 7.282], [2.081, 8.828, 7.282], [2.081, 10.299, 5.202], [0.0, 5.885, 9.363], [0.0, 7.356, 11.444], [2.081, 8.828, 11.444], [2.081, 10.299, 9.363], [0.0, 5.885, 13.524], [0.0, 7.356, 15.605], [2.081, 8.828, 15.605], [2.081, 10.299, 13.524], [4.161, 0.0, 1.04], [4.161, 1.471, 3.121], [6.242, 2.942, 3.121], [6.242, 4.414, 1.04], [4.161, 0.0, 5.202], [4.161, 1.471, 7.282], [6.242, 2.942, 7.282], [6.242, 4.414, 5.202], [4.161, 0.0, 9.363], [4.161, 1.471, 11.444], [6.242, 2.942, 11.444], [6.242, 4.414, 9.363], [4.161, 0.0, 13.524], [4.161, 1.471, 15.605], [6.242, 2.942, 15.605], [6.242, 4.414, 13.524], [4.161, 5.885, 1.04], [4.161, 7.356, 3.121], [6.242, 8.828, 3.121], [6.242, 10.299, 1.04], [4.161, 5.885, 5.202], [4.161, 7.356, 7.282], [6.242, 8.828, 7.282], [6.242, 10.299, 5.202], [4.161, 5.885, 9.363], [4.161, 7.356, 11.444], [6.242, 8.828, 11.444], [6.242, 10.299, 9.363], [4.161, 5.885, 13.524], [4.161, 7.356, 15.605], [6.242, 8.828, 15.605], [6.242, 10.299, 13.524], [0.01, 0.159, 17.871], [0.041, 1.518, 19.801], [1.935, 2.968, 19.682], [2.01, 4.41, 17.774], [0.025, 0.179, 21.775], [0.034, 1.486, 24.092], [2.042, 3.13, 24.26], [2.025, 4.384, 21.917], [0.138, 5.884, 17.859], [0.029, 7.299, 19.79], [1.926, 8.694, 19.825], [2.029, 10.288, 17.76], [0.019, 6.026, 21.776], [0.018, 7.278, 24.095], [2.048, 8.867, 24.077], [2.023, 10.282, 21.896], [4.169, 11.745, 17.73], [4.133, 1.516, 19.807], [6.403, 2.815, 19.817], [6.278, 4.414, 17.763], [4.136, 0.01, 21.929], [4.129, 1.513, 24.1], [6.273, 3.0, 24.081], [6.298, 4.406, 21.893], [3.984, 5.717, 17.743], [4.143, 7.312, 19.8], [6.409, 8.662, 19.809], [6.307, 10.289, 17.764], [4.147, 5.856, 21.934], [4.141, 7.302, 24.113], [6.274, 8.846, 24.092], [6.293, 10.292, 21.897], [0.01, 0.159, 26.363], [0.041, 1.518, 28.293], [1.935, 2.968, 28.174], [2.01, 4.41, 26.267], [0.025, 0.179, 30.267], [0.034, 1.486, 32.584], [2.042, 3.13, 32.752], [2.025, 4.384, 30.409], [0.138, 5.884, 26.351], [0.029, 7.299, 28.282], [1.926, 8.694, 28.317], [2.029, 10.288, 26.252], [0.019, 6.026, 30.268], [0.018, 7.278, 32.587], [2.048, 8.867, 32.569], [2.023, 10.282, 30.388], [4.169, 11.745, 26.222], [4.133, 1.516, 28.299], [6.403, 2.815, 28.31], [6.278, 4.414, 26.255], [4.136, 0.01, 30.421], [4.129, 1.513, 32.592], [6.273, 3.0, 32.573], [6.298, 4.406, 30.385], [3.984, 5.717, 26.235], [4.143, 7.312, 28.292], [6.409, 8.662, 28.301], [6.307, 10.289, 26.256], [4.147, 5.856, 30.426], [4.141, 7.302, 32.605], [6.274, 8.846, 32.584], [6.293, 10.292, 30.389]]}, "superlattice_after_relaxing": {"cell_A": [[8.323, 0.0, 0.0], [0.0, 11.77, 0.0], [0.0, 0.0, 33.629]], "symbols": ["In", "P", "In", "P", "In", "P", "In", "P", "In", "P", "In", "P", "In", "P", "In", "P", "In", "P", "In", "P", "In", "P", "In", "P", "In", "P", "In", "P", "In", "P", "In", "P", "In", "P", "In", "P", "In", "P", "In", "P", "In", "P", "In", "P", "In", "P", "In", "P", "In", "P", "In", "P", "In", "P", "In", "P", "In", "P", "In", "P", "In", "P", "In", "P", "Zn", "S", "Zn", "S", "Zn", "Te", "Zn", "Te", "Zn", "S", "Zn", "Te", "Zn", "Te", "Zn", "Te", "Zn", "Te", "Zn", "Te", "Zn", "Te", "Zn", "Te", "Zn", "Te", "Zn", "Te", "Zn", "Te", "Zn", "Te", "Zn", "S", "Zn", "S", "Zn", "Te", "Zn", "Te", "Zn", "S", "Zn", "Te", "Zn", "Te", "Zn", "Te", "Zn", "Te", "Zn", "Te", "Zn", "Te", "Zn", "Te", "Zn", "Te", "Zn", "Te", "Zn", "Te", "Zn", "Te"], "positions_A": [[-0.003, -0.114, 1.17], [-0.002, 1.442, 3.172], [2.079, 2.911, 3.119], [2.085, 4.35, 1.015], [-0.002, -0.038, 5.254], [-0.002, 1.433, 7.334], [2.077, 2.907, 7.314], [2.077, 4.369, 5.223], [-0.002, -0.037, 9.42], [-0.007, 1.407, 11.523], [2.076, 2.878, 11.488], [2.077, 4.366, 9.412], [0.003, -0.046, 13.641], [0.018, 1.447, 15.722], [2.074, 2.918, 15.624], [2.087, 4.38, 13.555], [-0.001, 5.77, 1.162], [-0.001, 7.322, 3.17], [2.079, 8.79, 3.13], [2.085, 10.242, 1.046], [-0.001, 5.844, 5.251], [-0.001, 7.312, 7.332], [2.076, 8.786, 7.298], [2.077, 10.257, 5.221], [-0.001, 5.845, 9.421], [-0.004, 7.317, 11.506], [2.076, 8.787, 11.44], [2.077, 10.262, 9.373], [0.002, 5.834, 13.593], [0.033, 7.233, 15.718], [2.076, 8.695, 15.484], [2.085, 10.267, 13.512], [4.161, -0.092, 1.175], [4.159, 1.444, 3.186], [6.239, 2.908, 3.131], [6.234, 4.354, 1.041], [4.158, -0.043, 5.257], [4.158, 1.435, 7.329], [6.241, 2.903, 7.299], [6.241, 4.373, 5.222], [4.159, -0.042, 9.405], [4.166, 1.417, 11.49], [6.244, 2.89, 11.442], [6.242, 4.373, 9.378], [4.157, -0.026, 13.598], [4.146, 1.439, 15.685], [6.249, 2.839, 15.499], [6.237, 4.383, 13.498], [4.159, 5.792, 1.169], [4.159, 7.324, 3.185], [6.24, 8.79, 3.127], [6.235, 10.238, 1.034], [4.158, 5.84, 5.256], [4.158, 7.315, 7.33], [6.241, 8.784, 7.307], [6.241, 10.256, 5.224], [4.159, 5.841, 9.41], [4.163, 7.327, 11.478], [6.244, 8.803, 11.471], [6.242, 10.261, 9.387], [4.16, 5.854, 13.557], [4.129, 7.221, 15.694], [6.247, 8.634, 15.555], [6.236, 10.246, 13.579], [0.017, 0.283, 17.736], [0.041, 1.559, 19.752], [1.938, 3.017, 19.663], [2.012, 4.459, 17.754], [0.024, 0.225, 21.726], [0.033, 1.519, 24.053], [2.045, 3.153, 24.222], [2.028, 4.424, 21.889], [0.148, 6.004, 17.713], [0.031, 7.337, 19.743], [1.927, 8.736, 19.812], [2.039, 10.363, 17.76], [0.022, 6.061, 21.727], [0.023, 7.323, 24.048], [2.05, 8.916, 24.057], [2.026, 10.332, 21.873], [4.178, 11.863, 17.579], [4.136, 1.553, 19.741], [6.404, 2.86, 19.799], [6.274, 4.497, 17.765], [4.142, 0.057, 21.869], [4.133, 1.546, 24.055], [6.273, 3.034, 24.063], [6.3, 4.446, 21.873], [3.965, 5.835, 17.584], [4.139, 7.343, 19.735], [6.406, 8.693, 19.803], [6.31, 10.361, 17.781], [4.148, 5.894, 21.876], [4.14, 7.345, 24.06], [6.274, 8.879, 24.066], [6.296, 10.335, 21.874], [0.012, 0.19, 26.321], [0.04, 1.574, 28.233], [1.938, 3.024, 28.127], [2.016, 4.454, 26.214], [0.017, 0.215, 30.171], [-0.005, 1.52, 32.479], [2.059, 3.107, 32.681], [2.018, 4.422, 30.364], [0.14, 5.929, 26.297], [0.032, 7.336, 28.235], [1.928, 8.739, 28.322], [2.036, 10.325, 26.243], [0.009, 6.067, 30.215], [-0.003, 7.423, 32.485], [2.057, 9.014, 32.716], [2.012, 10.315, 30.411], [4.179, 11.781, 26.179], [4.132, 1.561, 28.254], [6.398, 2.871, 28.31], [6.281, 4.456, 26.238], [4.146, 0.004, 30.334], [4.165, 1.535, 32.492], [6.263, 3.118, 32.715], [6.306, 4.43, 30.423], [3.989, 5.766, 26.181], [4.139, 7.342, 28.256], [6.405, 8.688, 28.284], [6.31, 10.319, 26.234], [4.157, 5.875, 30.383], [4.162, 7.442, 32.502], [6.264, 9.028, 32.686], [6.307, 10.32, 30.361]]}, "run_times": ["r²SCAN+rVV10 relaxation of a strained layer in VASP, 2 runs (4 to 32 atoms): 53 to 2,802 s each on 16 vCPUs (AMD EPYC, Intel Xeon).", "r²SCAN and HSE06 levels of a strained layer in VASP, 2 runs (4 to 32 atoms): 90 to 2,278 s each on 16 vCPUs (Intel Xeon).", "r²SCAN levels of a strained layer, without and with spin–orbit coupling, in VASP, 2 runs (4 to 32 atoms): 52 to 963 s each on 16 vCPUs (AMD EPYC, Intel Xeon).", "r²SCAN relaxation of the superlattice in VASP (128 atoms): 3,030 s on 60 vCPUs (Intel Xeon)."]}